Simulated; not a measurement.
{"formula": "Hf6TaSn", "space_group": "Pm-3", "property": "optical response and colour of a metal", "method": {"name": "r²SCAN", "program": "dft", "known_error": "In our tests on 21 metals, its reflectance near 633 nm missed the measured one by 4 percentage points in the median, but by 19 to 28 in copper, TiN and AuAl₂, and in an earlier test by 38 in VN."}, "notes": ["The spectrum is that of independent particles, without local fields or spin–orbit coupling. The free electrons' damping isn't calculated, but taken as 0.1 eV. The transitions between bands are smeared by 0.1 eV, and their lifetimes, which would smooth peaks and dips, are left out.", "A reflectance is a flat surface's at normal incidence, and the colour is that of its mirror reflection in daylight. They and ε are means over polarisations. The film is free-standing and has that mean ε, and the sunlight is AM1.5G. The sphere is far smaller than the wavelength, and a value for a range is a mean over photon energy. The dip is the lowest clear local minimum from 390 to 750 nm, and its place is only rough.", "The lowest plasmon is taken as the first energy at which ε₁ rises through zero with an ε₂ under 2, or under 5 if that zero is sharp. The strongest peak of energy loss can lie far higher. Over 8 eV ε₁ often grazes zero, so the plasmon can be many eV wide, and another zero could have counted. Its energy hasn't been tested against measurement."], "values": {"unscreened_plasma_energy_of_free_electrons_eV": 3.26, "lowest_plasmon_eV": 18.13, "interband_onset_eV": null, "reflectance_percent": {"450 nm": 53, "550 nm": 56, "633 nm": 61, "650 nm": 62}, "permittivity_at_633_nm": {"ε1": -6.8, "ε2": 20}, "dip_in_reflectance": {"wavelength_nm": 510, "reflectance_percent": 48}, "interband_ε2": {"0.5 eV": 90, "0.75 eV": 66, "1 eV": 33, "1.25 eV": 36, "1.5 eV": 39, "2 eV": 19, "3 eV": 14, "5 eV": 8.0}, "plasmonic_quality_−ε1/ε2_at_633_nm": 0.34, "colour_CIELAB": {"L*": 79, "a*": 6, "b*": 3, "C*": 7}, "sunlight_absorbed_by_an_opaque_piece_percent": 38, "daylight_through_a_10_nm_film_percent": 27, "absorption_of_a_small_sphere_in_water_um2_per_um3": {"400 to 700 nm": 16, "700 to 1350 nm": 4.2}, "mean_interband_ε2_from_800_to_2500_nm": 49}, "structure": {"cell": {"a": 5.562}, "sites": [["Hf", "6f", 0.2448, 0, 0.5], ["Ta", "1a", 0, 0, 0], ["Sn", "1b", 0.5, 0.5, 0.5]], "relaxed_in": "r²SCAN", "starting_structure": "a calculated one from the Alexandria database"}, "ground_state": {"method": "r²SCAN", "program": "dft", "energy_above_hull_meV_per_atom": 89, "magnetic_order": "none"}, "notes_on_the_results": {"notes": ["The mean ε₁ first rises through zero at 1.12 eV, but with an ε₂ of 35 that is too damped to count as a plasmon. The lowest zero that is sharp, or has little loss, is the plasmon at 18.13 eV.", "Up to 8 eV, the mean ε₂ of the transitions between bands has a local peak of 8.9 at 6.6 eV. It is already over 1 at 0.3 eV, the lowest energy that is looked at, so no onset is given. A clear window, in which it stays under 1 just above the plasmon, is looked for only where the plasmon lies under 5 eV.", "The absorption of a small sphere of it in water has no strong, clear peak between 0.5 and 5 eV, but rises to 54 μm² per μm³ by 5 eV. The sphere's plasmon needs ε₁ near −3.5 and a small ε₂."]}, "run_times": {"this_property": ["r²SCAN single point with independent-particle optics (8 atoms, 432 k-points, 178 bands, k·p interpolation between the k-points): 1.8 min on 4 vCPUs (Intel Xeon)."]}}